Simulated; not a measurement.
{"formula": "Fr4CdNi3F12", "space_group": "R-3m", "property": "band gap", "method": {"name": "HSE06, without phonons or spin–orbit coupling, but for the values that name the coupling", "program": "dft", "known_error": "In our tests on 44 magnetic insulators of 3d metals, HSE06 missed the measured gap, mostly an edge of absorption, by 0.7 eV on average, and was usually too wide."}, "notes": ["Whether the gap is direct is judged in the zone of the magnetic cell, which is twice as large as the crystal's primitive cell and folds its bands.", "Excitations within a partly filled d shell can absorb light far below this gap.", "That is with the moments along c, and is only an estimate, since a magnet's band edges may be other states in the two methods.", "The remaining notes are on the crystal's structure and ground state.", "Nearly all the compounds of Fr from which the hull is built are copies of like elements' compounds, so a missing competing phase is likelier than usual.", "r²SCAN+U can choose the wrong magnetic order, or give one to a crystal that really has none."], "values": {"band_gap_eV": 5.54, "gap_type": "direct", "least_direct_gap_eV": 5.54, "band_gap_with_spin_orbit_eV": 5.51, "sizes_of_the_largest_moments_within_atomic_spheres_μB": {"Ni": 1.76}}, "structure": {"cell": {"a": 6.308, "c": 30.119}, "sites": [["Fr", "6c", 0, 0, 0.13], ["Fr", "6c", 0, 0, 0.2856], ["Cd", "3a", 0, 0, 0], ["Ni", "3b", 0, 0, 0.5], ["Ni", "6c", 0, 0, 0.4096], ["F", "18h", 0.1382, 0.8618, 0.4559], ["F", "18h", 0.1589, 0.8411, 0.6254]], "relaxed_in": "r²SCAN+U (U = 2.4 eV on Ni)", "starting_structure": "a guess, made by putting other elements into another crystal's structure, with its cell estimated from like compounds, by learned potentials and a fit to DFT's volumes"}, "ground_state": {"method": "r²SCAN+U", "program": "dft", "energy_above_hull_meV_per_atom": 0, "band_gap_eV": 4.64, "band_gap_with_spin_orbit_eV": 4.61, "magnetic_order": "antiferromagnetic"}, "notes_on_the_results": {"notes": ["The gap with spin–orbit coupling is HSE06's, less the 0.03 eV that the coupling takes from the gap in r²SCAN+U on this structure."]}, "run_times": {"this_property": ["HSE06 single point with band energies (40 atoms, 9 k-points, bands at 3 k-points, spin-polarised): 1.8 min on 32 vCPUs (Intel Xeon)."]}}